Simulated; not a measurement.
{"step": "TiBr4* → TiBr3* + Br*", "covered_by": "H*, 12 in the cell, or 8.8 a nm²", "face": "γ-TiAl(110)", "about": "Part of a network of reactions for the thermal atomic layer deposition of TiAl on itself. The slab was cut from the crystal at rev-vdW-DF2's lattice (a = 2.808, c = 4.064 Å), and is 8.4 Å thick, with its lowest 57% of atoms held and Al outermost. Its indices are those of the usual four-atom cell, whose a is √2 times that one. In rev-vdW-DF2 it had the lowest surface energy, by only 1 to 3%, of 8 endings of 5 low-index faces that aren't polar, each in its smallest cell, at chemical potentials midway between those of the film's equilibria with its two neighbouring solids. In rev-vdW-DF2's tests of this slab with Cl, CO and an adatom, a finer k-mesh than the energies' moved an energy of adsorption by up to 0.02 eV (1.3%), a wider cell (where the site was the same) by 0.02 eV (1.4%), and more held layers by 0.09 eV (6.0%), where the percentages are of those energies' mean size. The film is taken to be this form of the crystal, though it may grow in another, or be amorphous. The clean slab has no moment in rev-vdW-DF2, but r²SCAN+rVV10 has a magnetic state that is 5 meV an atom lower, which isn't used.", "method": "Plane-wave PAW DFT in our DFT code. rev-vdW-DF2 made the structures and vibrations, from starts that learned potentials proposed, and r²SCAN+rVV10, optB88-vdW and RPBE are single points on those structures. optB88-vdW is close kin to rev-vdW-DF2, so their agreement shows little. RPBE has no dispersion, so it binds large fragments too weakly, to the slab and to each other. A star marks what is adsorbed. Energies are electronic, with no zero-point energy unless they say so. PET-MAD ran with D3 dispersion. The slab is Al48Ti36, with its lowest 48 atoms held, in a cell of 1.37 nm² by 25 Å, with a dipole correction. Its k-mesh is 2×2 shifted for structures and 3×3 for energies, which are extrapolated from a Gaussian smearing of 0.2 eV. Each energy had a search for lower electronic states. rev-vdW-DF2's also tested for a magnet, and the other methods have spin only where it found one. In a bond or a structure the slab's atoms are marked (s) and the layer's (l), and z is from the slab's highest atom under the layer alone. Atoms count as bonded within 1.22 times the sum of their covalent radii plus 0.1 Å, and hollows of different stacking aren't told apart. Wavenumbers are with the slab held still, so by the reduced mass the stretch of a bond to one of its atoms is too low, by up to about half where that atom is much the lighter. The layer is held still too, so the stretch of a heavy atom's bond to one of its light atoms can be several times too low. The layer's copies are spectators, and whatever the equation names is added to them. Every structure has that same count, which stay whole on the slab but are arranged anew, and its energy is taken against the layer alone, as its own search arranged it, which needn't be the lowest way. What is added can squeeze the spectators into the rest of a small cell, which can cost more than on a wide face at this coverage. Only a metal atom that is added, bare or in a complex, may bond to spectators, and not if one of its ligands is their like. Any other bond to one counts as another species, and so as another step. Whether such a layer would form, or last at a process's temperature, isn't tested here. Each reactant and product is at its lowest found, in a cell of its own with the whole layer. But TiBr4* was sought by landing the free molecule, so a lower form may lie behind a barrier. A path may pass through such a form, and the values still count from the given one.", "the_layer_alone_in_rev-vdW-DF2": {"copies_by_their_bonds": {"H to 1 Al and 2 Ti": 12}}, "search": "The learned potential PET-MAD began 18 scans and 40 guesses with the bonds half made, tried tops in 64 further arrangements of the spectators, and refined the lowest. DFT tried 3 of its lowest paths, and a lower one may exist. Moves between sites, of the spectators too, are taken to be faster than the step.", "known_errors": ["Against 15 barriers of small molecules on Ru, Rh, Ir and NiAl, derived from measurements (three are those of functionals that match molecular beams, one of them RPBE), the mean absolute error was 0.41 eV (46% of the mean size) in rev-vdW-DF2, 0.50 (55%) in r²SCAN+rVV10, 0.35 (39%) in optB88-vdW and 0.16 (18%) in RPBE. On average rev-vdW-DF2 put the 7 from the gas 0.56 eV (77%) too low, the 5 splittings on the surface 0.29 eV (31%) too low and the 3 recombinations 0.28 eV (22%) too high. In rev-vdW-DF2, 29 differences between them of over 0.2 eV (0.87 on average) were 58% off, and 86% had the right sign. So rev-vdW-DF2 missed our pass mark (0.2 eV and 25%, with differences under 50% off and 85% right in sign). RPBE met it. Trends between faces are barely tested. No measured case had a halogen, a precursor or a large ligand, or was on Mo or a silicide.", "In all 26 whole reactions that were checked against tabulated enthalpies (of metal halides, carbonyls and RuO₄), all four methods put the way from the gaseous precursor to the film too far uphill, by a mean 1.6 to 1.9 eV a molecule (47% to 57% of the mean size). Their spread doesn't show this error, and how it's shared among the steps is unknown.", "That check is of clean faces. Among spectators only two values were checked, water's binding among O on Ru and CO's barrier to burning among O on Rh (with 0.44 of a layer, against the measured 0.5), and the mean absolute error was 0.18 eV (20% of the mean size) in rev-vdW-DF2, 0.33 (37%) in r²SCAN+rVV10, 0.18 (21%) in optB88-vdW and 0.27 (30%) in RPBE. These are too few for a pass.", "A lower arrangement may exist. A fragment that is no step's reactant has seldom had such a start.", "Of 161 random states and tops on covered faces, a search twice as long from another seed found one lower by over 0.1 eV for 29 (18%), by 1.12 eV at most, and only a higher one for 25. It found one for 1 of the 2 that had none.", "In 14 random cases with no spin in the narrower cells, VASP's r²SCAN+rVV10 gave the saddles' heights over their two ends within 0.008 eV of this program's on average (1.0% of their mean size), and 0.04 eV at worst."], "outcome": "The top is a saddle that was converged on DFT's forces, with a negative curvature along its mode. DFT relaxations from its two sides gave the structures before and after it. Those could stop at 0.05 eV/Å, so either may be a shelf and no true minimum.", "top_above_the_reactants_eV": {"covered": {"rev-vdW-DF2": 0.41, "r²SCAN+rVV10": 0.52, "optB88-vdW": 0.32, "RPBE": 0.3, "range": "0.22 eV, 57% of their mean size (0.20 eV without RPBE)"}, "clean": {"rev-vdW-DF2": 0.38, "r²SCAN+rVV10": 0.44, "optB88-vdW": 0.37, "RPBE": 0.29}}, "top_above_the_free_molecule_eV": {"covered": {"rev-vdW-DF2": -2.02, "r²SCAN+rVV10": -2.07, "optB88-vdW": -2.26, "RPBE": -1.12, "range": "1.14 eV, 61% of their mean size (0.24 eV without RPBE)", "signs": "agree"}, "clean": {"rev-vdW-DF2": -2.01, "r²SCAN+rVV10": -2.12, "optB88-vdW": -2.05, "RPBE": -0.89}}, "rise_of_the_top_from_the_clean_face_eV": {"rev-vdW-DF2": -0.01, "r²SCAN+rVV10": 0.05, "optB88-vdW": -0.2, "RPBE": -0.23, "range": "0.28 eV, 229% of their mean size (0.25 eV without RPBE)", "signs": "differ"}, "entrance": "PET-MAD pressed the molecule through the layer onto the slab and lifted it off in several ways, and DFT relaxed only the highest point of the lowest one or two, with the height of its centre held and springs that keep its bonds from stretching far, which can raise it. A point whose layer then moved by over 0.8 Å is passed over, so the easiest way in may be lower. It lay 2.7 Å from the slab, and at -0.86 eV against the free molecule in rev-vdW-DF2. So no clear barrier over the gas was seen, but the potential may hide one further in. In rev-vdW-DF2 it takes 1.0 eV/Å to hold it there, so it's on a steep slope, and the top lies elsewhere. The layer moved by up to 0.4 Å in that relaxation, so a point further in may lie higher.", "rates": {"about": "By transition-state theory, at kT/h over the highest in free energy of the top and the two sides, with no tunnelling, diffusion or count of equivalent paths. Where two fragments meet, a constant is per site, and is to be multiplied by both coverages. The adsorbate's atoms vibrate harmonically on a rigid slab, with imaginary modes and those under 50 cm⁻¹ raised to that, which understates the entropy of what is loosely bound. They leave out the layer's own vibrations and the entropy of its arrangements. The products apart have no energy here, so no rise to them is counted.", "°C": [200, 300, 400], "forward": {"rev-vdW-DF2_zero_point_change_to_the_top_eV": -0.01, "rev-vdW-DF2_prefactor_over_the_top_at_300_°C_per_s": "6.6e+12", "log10_rate_constant_per_s": {"rev-vdW-DF2": [8.5, 9.3, 9.8], "r²SCAN+rVV10": [7.4, 8.4, 9.0], "optB88-vdW": [9.5, 10.1, 10.5], "RPBE": [9.7, 10.3, 10.7], "range": [2.3, 1.9, 1.7], "range_without_RPBE": [2.1, 1.7, 1.5]}}, "from_the_gas": {"about": "Of an ideal gas that is trapped at every collision, and then either leaves or takes this step, on 15 sites a nm². It assumes a free way to where the path begins, which may be a ready hole in the layer, so the real chance may be orders of magnitude lower.", "collisions_per_site_and_s_at_10_Pa": [4200.0, 3800.0, 3500.0], "log10_chance_per_collision_if_the_way_in_is_free": {"rev-vdW-DF2": [0.0, 0.0, 0.0], "r²SCAN+rVV10": [0.0, 0.0, 0.0], "optB88-vdW": [0.0, 0.0, 0.0], "RPBE": [0.0, 0.0, 0.0], "range": [0.0, 0.0, 0.0], "range_without_RPBE": [0.0, 0.0, 0.0]}}}, "in_rev-vdW-DF2": {"apart": {"TiBr4*": "Ti to 4 Al and 1 Ti; Br to 1 Al (×4)"}, "along_the_path": {"before": {"eV_against_the_top_on_the_structures_mesh": -0.25, "parting_Ti1–Br2_Å": 2.62, "bonded": "Ti to 4 Al and 1 Ti; Br to 1 Al (×4)"}, "top": {"eV_against_the_top_on_the_structures_mesh": 0.0, "parting_Ti1–Br2_Å": 3.57, "bonded": "Ti to 4 Al and 1 Ti; Br to 2 Al; Br to 1 Al (×3)"}, "after": {"eV_against_the_top_on_the_structures_mesh": 0.0, "parting_Ti1–Br2_Å": 3.87, "bonded": "Ti to 4 Al and 1 Ti; Br to 2 Al; Br to 1 Al (×3)"}}, "at_the_top": {"bonds_to_the_slab_Å": {"Ti1–Ti(s)": [2.78], "Ti1–Al(s)": [2.83, 2.83, 2.9, 2.92], "Br2–Al(s)": [2.58, 2.63], "Br3–Al(s)": [2.51], "Br4–Al(s)": [2.61], "Br5–Al(s)": [2.56]}, "own_bonds_Å": {"Ti1–Br3": 2.61, "Ti1–Br4": 2.52, "Ti1–Br5": 2.56}, "bader_charge_e": -1.66, "bader_charges_e": {"Ti1": 1.15, "Br2": -0.77, "Br3": -0.69, "Br4": -0.67, "Br5": -0.68}, "work_function_eV": {"the_layer_alone": 3.82, "with_it": 4.74}, "moment_of_the_cell_μB": 0.54, "wavenumbers_cm-1": "10i 34 47 53 66 75 89 97 109 113 125 132 197 221 279", "to_the_nearest_spectators_Å": ["Br5–H(l) 3.18", "Br2–H(l) 3.19", "Br2–H(l) 3.27"], "structure_Å": "Ti1 0.00 0.00 1.64; Br2 2.16 2.78 2.23; Br3 -1.52 -1.87 2.64; Br4 -1.58 1.70 2.62; Br5 2.04 -1.13 2.69; Ti(s) 0.06 -0.09 -1.13; Al(s) 1.96 -1.54 0.17; Al(s) -1.80 -1.60 0.15; Al(s) 2.03 1.34 0.03; Al(s) -1.90 1.36 0.06; Al(s) 2.11 4.18 0.06; H(l) 3.79 -1.53 0.06; H(l) 3.90 1.25 0.02; H(l) 0.14 4.09 0.02"}}, "doubts": ["Some of these results are doubtful; see the notes after them."], "notes_on_the_results": {"doubts": ["TiBr4* has a moment, but r²SCAN+rVV10 would make the whole slab a magnet. So that method ran without spin, and its energy includes rev-vdW-DF2's change with spin, of -0.04 eV.", "The top has a moment, but r²SCAN+rVV10 would make the whole slab a magnet. So that method ran without spin, and its energy includes rev-vdW-DF2's change with spin, of -0.01 eV."]}, "run_times": ["a search for a fragment's layers with the learned potential PET-MAD (116 atoms): 2,488 s on 16 vCPUs (AMD EPYC).", "anneals by molecular dynamics, and relaxations with a learned potential, and not DFT (96 atoms): 141 s on one shared H100.", "relaxations with a learned potential, and not DFT (96 atoms): 1 s on one shared H100.", "rev-vdW-DF2 relaxation of a slab in our DFT code, 5 runs (96 atoms): 57 to 102 s each on 16 vCPUs (AMD EPYC, Intel Xeon).", "rev-vdW-DF2 single point on a slab in our DFT code, with a search for lower electronic states, 4 runs (96 to 101 atoms): 23 to 331 s each on 16 vCPUs (AMD EPYC).", "a search for a fragment's poses with the learned potential PET-MAD (89 atoms): 1,091 s on 16 vCPUs (AMD EPYC).", "a search for a step's saddles with the learned potential PET-MAD, 2 runs (89 to 101 atoms): 415 to 648 s each on 16 vCPUs (AMD EPYC).", "a search for a fragment's poses among spectators with the learned potential PET-MAD (101 atoms): 753 s on 16 vCPUs (Intel Xeon).", "rev-vdW-DF2 search for a saddle and its ends in our DFT code, with the learned potential PET-MAD choosing the steps (101 atoms): 1,107 s on 16 vCPUs (AMD EPYC).", "r²SCAN+rVV10 single point on a slab in our DFT code, with a search for lower electronic states, 2 runs (96 to 101 atoms): 142 to 498 s each on 16 vCPUs (AMD EPYC, Intel Xeon).", "optB88-vdW single point on a slab in our DFT code, with a search for lower electronic states (96 atoms): 64 s on 16 vCPUs (Intel Xeon).", "RPBE single point on a slab in our DFT code, with a search for lower electronic states (96 atoms): 41 s on 16 vCPUs (AMD EPYC).", "rev-vdW-DF2 single point on a slab in our DFT code, with a search for lower electronic states (101 atoms): 148 s on 32 vCPUs (AMD EPYC).", "optB88-vdW single point on a slab in our DFT code, with a search for lower electronic states (101 atoms): 139 s on 32 vCPUs (AMD EPYC).", "RPBE single point on a slab in our DFT code, with a search for lower electronic states (101 atoms): 124 s on 32 vCPUs (AMD EPYC).", "rev-vdW-DF2 force constants of an adsorbate by finite differences in our DFT code (101 atoms): 1,590 s on 16 vCPUs (Intel Xeon)."]}